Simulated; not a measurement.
{"formula": "MgMnV(PO4)2F2", "space_group": "P-1", "property": "Bader charges", "method": {"name": "r²SCAN+U (U = 1.7 eV on Mn and 1 eV on V), with Bader's analysis of the density", "program": "our DFT code", "known_error": "In our tests on over 100 crystals, our DFT code's and VASP's mean charges of an element differed by 0.01 e in the median, and by about 0.3 e at most, in perchlorates, where our DFT code's match a calculation with all the electrons."}, "notes": ["Sites are numbered by element in the order of the structure's list, and are given only where an element's atoms differ by 0.05 e or more.", "A Bader charge is not an oxidation state: in a salt it's usually smaller, and in an alloy it also counts how the atoms share the space.", "Our own script averages the atoms' charges, and gives any maximum of the density on a bond between two like atoms of a non-metal or metalloid to those atoms.", "The remaining notes are on the crystal's structure and ground state.", "In our tests on oxides, the gap in r²SCAN with a U missed measured ones by 0.5 eV on average, and was about as often too wide as too narrow.", "r²SCAN+U can choose the wrong magnetic order, or give one to a crystal that really has none."], "values": {"mean_charges_e": {"Mg": 1.78, "Mn": 1.63, "V": 2.35, "P": 3.9, "O": -1.5, "F": -0.79}, "charges_of_unlike_sites_e": {"O1": -1.58, "O2": -1.58, "O3": -1.47, "O4": -1.36}, "mean_basin_volumes_Å3": {"Mg": 4.4, "Mn": 9.7, "V": 7.0, "P": 2.8, "O": 15.5, "F": 13.5}}, "structure": {"cell": {"a": 5.205, "b": 5.374, "c": 7.269, "alpha": 69.09, "beta": 70.59, "gamma": 89.32}, "sites": [["Mg", "1a", 0, 0, 0], ["Mn", "1c", 0, 0.5, 0], ["V", "1f", 0.5, 0, 0.5], ["P", "2i", 0.389, 0.6331, 0.2519], ["O", "2i", 0.1764, 0.6901, 0.1443], ["O", "2i", 0.318, 0.2816, 0.9099], ["O", "2i", 0.3466, 0.3351, 0.3884], ["O", "2i", 0.346, 0.8175, 0.3823], ["F", "2i", 0.1693, 0.8909, 0.7505]], "relaxed_in": "r²SCAN+U (U = 1.7 eV on Mn and 1 eV on V)", "starting_structure": "a calculated one from the Materials Project"}, "ground_state": {"method": "r²SCAN+U", "program": "our DFT code", "energy_above_hull_meV_per_atom": 50, "magnetic_order": "antiferromagnetic"}, "run_times": {"this_property": ["Our DFT code, r²SCAN+U single point with Bader charges (30 atoms, 120 k-points, spin-polarised): 59 s on 16 vCPUs (AMD EPYC)."]}}